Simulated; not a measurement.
{"formula": "Sc2CuSi", "space_group": "Amm2", "property": "electric field gradients and quadrupole couplings", "method": {"name": "r²SCAN", "program": "dft", "known_error": "In our tests on 74 crystals, 83 quadrupole couplings of various elements lay typically 10% from the measured ones, and within 25% four times in five, though small ones can be far off."}, "notes": ["The gradients are for atoms at rest. Vzz is the tensor's principal value of largest size. A coupling is the size of eQVzz/h, for the isotope's tabulated quadrupole moment Q (Stone, IAEA, INDC(NDS)-0833, 2021). A site's number counts its element's sites in the structure's order."], "caution": "Some of these results are doubtful; see the notes after them.", "structure": {"cell": {"a": 3.872, "b": 3.779, "c": 9.995}, "sites": [["Sc", "2a", 0, 0, 0], ["Sc", "2b", 0.5, 0, 0.2823], ["Cu", "2a", 0, 0, 0.7134], ["Si", "2b", 0.5, 0, 0.5676]], "relaxed_in": "r²SCAN", "starting_structure": "a calculated one from the Alexandria database"}, "values": {"sites": {"Sc1": {"Vzz_1e21_V_per_m2": -0.42, "asymmetry": 0.73, "isotope": "45Sc", "quadrupole_coupling_size_MHz": 2.25, "highest_NQR_line_MHz": 0.456}, "Sc2": {"Vzz_1e21_V_per_m2": 1.14, "asymmetry": 0.08, "isotope": "45Sc", "quadrupole_coupling_size_MHz": 6.09, "highest_NQR_line_MHz": 1.3}, "Cu": {"Vzz_1e21_V_per_m2": 2.87, "asymmetry": 0.32, "Vzz_axis": "along b", "isotope": "63Cu", "quadrupole_coupling_size_MHz": 15.3, "highest_NQR_line_MHz": 7.76}, "Si": {"Vzz_1e21_V_per_m2": -0.41, "asymmetry": 0.47}}}, "ground_state": {"method": "r²SCAN", "program": "dft", "energy_above_hull_meV_per_atom": 37, "magnetic_order": "none"}, "notes_on_the_results": {"notes": ["By Löwdin's projections, Cu's d orbitals hold 9.65 electrons, and dxy + dx²−y² − (dxz + dyz)/2 − dz² is −0.02, with z along the axis of Vzz. These counts move charge from anions to cations, so they compare only between sites with like neighbours, and to about 0.03 electron. A positive imbalance makes Vzz more positive, but uneven p orbitals, which aren't counted, often outweigh it.", "At Sc1, Sc2 and Si, a coarser mesh of k-points may change the gradient by up to a quarter, or by 0.04 × 10²¹ V/m² where it is small."]}, "run_times": {"this_property": ["r²SCAN single point with electric field gradients, 2 runs (4 atoms): 24 s (5,400 k-points) and 51 s (13,440 k-points) on 16 vCPUs (Intel Xeon).", "r²SCAN single point (4 atoms, 2,880 k-points): 66 s on 4 vCPUs (Intel Xeon).", "Together these used 24 vCPU-minutes."]}}